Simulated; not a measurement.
{"formula": "Na3BiMg2O6", "space_group": "C2/m", "property": "large polarons", "method": {"name": "r²SCAN, by Fröhlich's model and Feynman's solution of it, from the band masses, the Born charges and the vibrations at Γ", "program": "dft", "known_error": "In our tests on six simple semiconductors and halides, the electrons' coupling lay within 20% of the value that follows from measurements in five (listed by Devreese, arXiv:cond-mat/0004497) and was half of it in CuCl (whose measured phonon we took from memory), and holes, edges of d or f bands and compounds of Pb, Bi or Po weren't tested."}, "notes": ["Spin–orbit coupling is left out. Where an edge is made of the levels of Bi, other than s levels, it can change that carrier's mass severalfold, and the other values change with the mass.", "Masses are in electron masses, at the polar phonons' energy from each band edge, and α is the Fröhlich coupling. The model leaves out short-range forces, which can trap a carrier whatever its α.", "Here k is in the reciprocal vectors of the cell that is given.", "The remaining notes are on the crystal's structure and ground state.", "The gap in r²SCAN is typically 20 to 30% too narrow, by our tests."], "structure": {"cell": {"a": 5.426, "b": 9.402, "c": 5.7, "beta": 108.42}, "sites": [["Na", "2a", 0, 0, 0], ["Na", "4g", 0, 0.3278, 0], ["Bi", "2d", 0, 0.5, 0.5], ["Mg", "4h", 0, 0.1664, 0.5], ["O", "4i", 0.2395, 0, 0.7088], ["O", "8j", 0.2346, 0.3348, 0.7085]], "relaxed_in": "r²SCAN", "starting_structure": "a calculated one from the Materials Cloud three-dimensional crystals database, as copied in the data set Massive Atomic Diversity"}, "values": {"electron_frohlich_coupling": 1.8, "electron_polaron_binding_meV": 125, "electron_polaron_mass_m_e": 0.68, "hole_frohlich_coupling": null, "hole_polaron_binding_meV": null, "hole_polaron_mass_m_e": null, "mean_longitudinal_polar_phonon_meV": 68}, "ground_state": {"method": "r²SCAN", "program": "dft", "energy_above_hull_meV_per_atom": 0, "magnetic_order": "none"}, "notes_on_the_results": {"notes": ["ε∞ is 3.38 and ε₀ is 8.82, and 1/ε∞ − 1/ε₀, as a mean over directions, is 0.182. The longitudinal polar modes that screen most lie between 54 and 76 meV.", "Electrons, at Γ: the conductivity mass is 0.48, and α uses ⟨√m⟩² = 0.48. Summed over the polar modes, α is 1.80, and with a mean phonon of 68 meV the length √(ħ/2mω) is 10.8 Å. The polaron is bound by 125 meV, and its mass is 0.68.", "Holes, at the zone-boundary point k = (0, 1, 0): the conductivity mass is 2.9, and α uses ⟨√m⟩² = 3.8. Summed over the polar modes, α is 5.04, and with a mean phonon of 68 meV the length √(ħ/2mω) is 3.8 Å. The polaron is bound by 370 meV, and its mass is 14. By direction and band, the masses run from about 2.0 to 9.1 or more, so one mass stands for them only roughly. So heavy a carrier, with so short a length, may really be a small polaron, which this model doesn't describe. None of these numbers for the holes counts as a value, since in r²SCAN another valley at a point near k = (0.41, 0.44, −0.11), or a flat stretch of the band, lies within 0.05 eV of their edge, and the model leaves that out."]}, "run_times": {"this_property": ["r²SCAN DFPT Γ-point phonons, permittivity and Born charges with their ground state (12 atoms, 5×5×5 k-mesh, further k-points of its own for the field's response): 29 s on 16 vCPUs (AMD EPYC).", "r²SCAN single point with band energies, 5 runs (12 atoms, 80 k-points): from 7 s (bands at 17 k-points) to 14 s (bands at 105 k-points) on 4 vCPUs (AMD EPYC), summing to 56 s.", "Together these used 11 vCPU-minutes."]}}